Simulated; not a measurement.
{"material": "amorphous Sb₅₉Te₄₁", "nominal_atomic_percent": {"Sb": 59.0, "Te": 41.0}, "how_its_cells_were_made": "A learned potential (a NEP) cooled 6 melts of about 101 atoms (starting temperature 1200 K) at 2.1 to 6.3 K/ps, under 0.3 GPa, and another, PET-MAD, annealed them. VASP, in r²SCAN+rVV10 without spin, then relaxed each glass's atoms and volume at 0 K. The melts were cooled under a load, which was chosen to bring six trial glasses near their measured densities. So fast a quench leaves more disorder than a real glass has, and the composition may really crystallise or unmix.", "cell": "Number 4 of 4. One cell's values scatter about the glass's.", "atoms_in_the_cell": {"Sb": 60, "Te": 42}, "structure": {"method": "A learned potential's quench, last relaxed in r²SCAN+rVV10 by our DFT code.", "cubic_cell_side_angstrom": 15.202, "positions_angstrom": {"Sb": [[10.02, 2.72, 2.69], [11.71, 14.84, 1.01], [13.13, 1.52, 7.96], [13.75, 4.65, 12.7], [14.94, 8.33, 4.41], [11.09, 4.51, 0.66], [6.79, 10.64, 8.44], [0.76, 13.06, 8.34], [10.09, 8.88, 14.77], [11.59, 3.95, 8.63], [5.79, 8.32, 9.8], [4.64, 14.97, 6.64], [1.22, 12.78, 12.19], [0.54, 13.78, 1.53], [8.05, 1.26, 12.42], [14.88, 9.61, 12.85], [1.24, 8.08, 10.93], [11.54, 0.09, 6.03], [1.68, 4.59, 14.43], [11.28, 7.74, 3.31], [12.98, 8.08, 7.55], [5.47, 10.45, 13.33], [10.5, 8.95, 8.8], [6.87, 6.15, 13.72], [9.05, 2.56, 8.96], [1.71, 8.78, 0.8], [12.44, 9.12, 11.38], [2.1, 12.12, 14.89], [1.28, 0.34, 9.76], [9.15, 14.43, 3.5], [0.44, 4.31, 8.73], [7.32, 5.08, 5.87], [11.95, 2.87, 11.3], [5.45, 12.74, 2.26], [9.26, 10.47, 4.63], [15.12, 2.95, 1.62], [4.37, 3.74, 15.12], [7.45, 8.6, 12.21], [4.87, 2.88, 9.02], [2.21, 11.7, 4.79], [9.0, 13.51, 8.75], [3.83, 1.56, 1.76], [14.31, 14.76, 12.62], [8.87, 11.23, 10.56], [2.59, 1.64, 7.61], [7.3, 4.93, 8.83], [6.27, 1.77, 3.42], [13.03, 5.52, 2.56], [4.53, 5.56, 2.15], [4.87, 5.7, 11.69], [2.75, 6.96, 13.22], [8.32, 8.88, 6.85], [9.09, 7.04, 1.62], [7.37, 8.93, 2.96], [11.76, 3.97, 4.69], [15.14, 1.75, 5.76], [2.82, 6.07, 5.87], [8.89, 13.93, 0.64], [14.3, 7.71, 14.93], [10.98, 15.16, 10.09]], "Te": [[7.42, 10.89, 0.91], [11.05, 11.26, 12.55], [2.84, 14.17, 3.49], [5.25, 3.09, 5.72], [7.42, 1.08, 15.18], [11.22, 12.7, 7.25], [12.54, 9.58, 0.97], [14.94, 4.92, 6.06], [10.39, 6.28, 5.71], [1.81, 6.45, 2.44], [12.98, 10.05, 5.49], [5.49, 7.28, 5.72], [3.57, 12.48, 7.48], [13.19, 13.39, 10.35], [4.61, 2.9, 11.87], [6.94, 12.57, 12.18], [0.9, 3.1, 12.1], [1.76, 8.67, 6.37], [11.39, 12.75, 2.98], [13.48, 1.37, 3.37], [7.46, 12.61, 4.95], [13.31, 13.01, 14.67], [3.75, 10.01, 10.95], [3.36, 14.44, 11.3], [11.33, 6.88, 13.26], [14.8, 13.91, 5.96], [0.28, 10.51, 2.66], [6.07, 0.28, 9.03], [9.44, 6.62, 9.98], [14.12, 10.16, 9.14], [14.11, 6.3, 10.18], [9.46, 3.77, 12.36], [1.08, 0.84, 15.18], [2.95, 5.65, 8.74], [10.27, 14.81, 12.78], [4.23, 10.38, 3.28], [5.4, 7.63, 0.44], [2.22, 3.03, 3.55], [12.83, 2.57, 14.76], [9.01, 1.39, 6.38], [7.57, 4.13, 2.58], [4.4, 13.68, 14.87]]}}, "density": {"method": "The volume that VASP's r²SCAN+rVV10 gave after the learned potential's quench.", "known_error": "It was about 4% under the measured density in 32 chalcogenide glasses and films.", "g_per_cm3": 5.99}, "thermal_conductivity": {"method": "Calculated by the harmonic theory of Allen and Feldman, in r²SCAN+rVV10 without spin, by our plane-wave PAW DFT code. That relaxed the cell's atoms again at its volume, to 0.003 eV/Å, and found its force constants by perturbation theory, at 300 eV and Γ. They were interpolated to 4×4×4 wavevectors. The long-ranged forces of the Born charges are left out in this cell, where the filled and empty levels at that k-point, which may be a defect's, lie within 0.5 eV, and the levels there are smeared by 0.05 eV. A mode's diffusivity sums its couplings to the others by the heat flux, and we gave that sum's delta function a Gaussian's standard deviation of 0.26 meV, which is four spacings of the lower half of the modes. The modes have Bose–Einstein statistics, and the structure is frozen at every temperature. Anharmonicity, the long free paths of sound waves, any electrons' heat and a film's interfaces are left out.", "known_error": "It usually reads low, and it failed its check on changes. For about 35 chalcogenide glasses and films at room temperature, it gave a median of about 0.75 of the measured value, and 0.6 to 1.15 for eight in ten. Most bulk selenides read about 0.7, as did Ge₂Sb₂Te₅, the best-measured film, while one laboratory's films and two Te-rich glasses mostly read high. It followed the changes among bulk Ge–Ga–Se glasses, but among like tellurides it did worse than assuming none. Other temperatures are unchecked, and many such glasses soften or crystallise below 600 K.", "at_300_k_w_per_m_k": 0.156, "along_x_y_and_z_at_300_k_w_per_m_k": [0.158, 0.146, 0.166], "by_temperature_w_per_m_k": {"100 K": 0.146, "150 K": 0.152, "200 K": 0.155, "250 K": 0.156, "300 K": 0.156, "400 K": 0.157, "500 K": 0.157, "600 K": 0.158}}, "notes_on_the_results": {"remarks": ["4 of the 6 melts showed Bragg peaks at first, and ended amorphous only when cooled again, faster.", "2 of the 6 melts ended with crystallites or stacked layers, and are left out."]}, "run_times": ["r²SCAN+rVV10 relaxation, perturbation theory and Allen–Feldman sums in our DFT code (102 atoms): 2,441 s on 16 vCPUs (AMD EPYC)."]}